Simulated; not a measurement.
{"formula": "Ir3S8", "space_group": "R-3", "property": "dielectric response", "method": {"name": "PBEsol perturbation theory, at 0 K", "program": "dft", "known_error": "In our tests of PBEsol on magnetic insulators, nearly all with a U, the electronic permittivity was typically 17% above the measured one (17 crystals, whose mean errors ran from 5 to 40%), and the static one typically 15% off, mostly too high, and at worst by about 43% (19, many measured at room temperature)."}, "notes": ["The values leave out spin–orbit coupling.", "The remaining notes are on the crystal's structure and ground state.", "The ground state's two gaps alone don't show whether spin–orbit coupling has inverted the bands.", "r²SCAN can choose the wrong magnetic order, or give one to a crystal that really has none."], "caution": "The crystal's structure or ground state is in some doubt; see the notes after the results.", "structure": {"cell": {"a": 7.993, "c": 9.965}, "sites": [["Ir", "9d", 0.5, 0, 0.5], ["S", "6c", 0, 0, 0.129], ["S", "18f", 0.0207, 0.2641, 0.3678]], "relaxed_in": "r²SCAN", "starting_structure": "a calculated one from the Materials Project"}, "values": {"static_permittivity": null, "electronic_permittivity": null, "ionic_permittivity": null, "refractive_index": null, "principal_refractive_indices": null, "birefringence": null, "reflectance_below_the_gap": null, "electronic_polarisability_Å3_per_formula_unit": null, "static_permittivity_tensor": null, "electronic_permittivity_tensor": null, "born_charges_e": null, "infrared_active_frequencies_cm-1": null, "permittivity_that_each_adds": null, "other_optical_frequencies_cm-1": null, "highest_polar_longitudinal_frequency_cm-1": null}, "ground_state": {"method": "r²SCAN", "program": "dft", "energy_above_hull_meV_per_atom": 0, "magnetic_order": "antiferromagnetic"}, "notes_on_the_results": {"notes": ["No permittivity is given. In r²SCAN the gap is under 0.3 eV, so the crystal was relaxed again in PBEsol. These results are for that crystal, and the structure that is given is the one from which it began. The new cell is 3.2% smaller. In PBEsol the crystal has no gap, so it screens a steady field completely.", "The remaining notes are on the crystal's structure and ground state.", "Learned potentials relaxed some other structures of this formula and put them higher, and DFT didn't calculate them, so one may still be lower.", "In r²SCAN, a gap as narrow as this crystal's is often half the real one, or less."]}, "run_times": {"this_property": ["PBEsol single point, 2 runs: 9 s (11 atoms, 500 k-points) and 16 s (22 atoms, 3×3×3 k-mesh, spin-polarised) on 4 vCPUs (AMD EPYC).", "PBEsol single point, 3 runs (22 atoms, 320 k-points): from 12 s to 24 s (spin-polarised) on 16 vCPUs (AMD EPYC), summing to 50 s.", "PBEsol relaxation (22 atoms, 5×5×5 k-mesh, 6 steps): 7 s on 16 vCPUs (AMD EPYC).", "PBEsol single point with band energies (11 atoms, 250 k-points, bands at 246 k-points): 7 s on 16 vCPUs (AMD EPYC).", "Together these used 19 vCPU-minutes."]}}